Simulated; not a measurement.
{"series": "Core levels of the products of the adsorption of C2H4 on the hydroxylated (100) faces of Si and Ge", "what_changes": "the share of Ge", "about": "These values are gathered from the members' own records, and the series may have further members that aren't given here. A pair of members is compared in the methods that have both. The methods disagree on it if two put it in opposite orders, each by more than any stated margin, and it's otherwise too close to tell if one is within that margin. Signs are counted likewise. A percentage is null where the mean size is within the margin. Agreement between methods doesn't show that they're right.", "quantities": [{"quantity": "C 1s binding energy from the clean face's vacuum level, in eV", "methods_and_checks": ["Plane-wave PAW DFT in VASP 6.6.1, as the difference of total energies with and without a core hole, corrected on a surface for the hole's periodic images. Each functional takes the same structure, which r²SCAN+rVV10 in our DFT code relaxed, mostly from a learned potential's proposal. Each element's binding energies are tied to one measured line, so the functionals' agreement on their size shows little, and it's their changes between members that test them. The runs have a frozen core, and on our test molecules r²SCAN's 2p shifts of Al, Si, P and S were on average 6 to 7% larger than all-electron PySCF's, by up to 0.6 eV, and some metals' were off by as large a share or more. A small shift whose initial- and final-state parts nearly cancel can be off by a larger one. A member with unlike atoms of an element gives the sort that its note names. Unless the quantity names an element, that atom can be of another element from one member to the next, as the one that binds comes first. Outside metals each face has its own zero, its vacuum level, so a change of binding energy between faces includes that of their potentials, and spectra wouldn't show it as it stands. Members can differ in their site and coverage, and their own records have the known errors."], "members": [{"member": "Si(100)-(2×1), with one OH and one H on each dimer, and every OH on the same side of the row", "note": "1s of C in C2H4, bonded to 2 H and C, and to Si of the surface", "r²SCAN": 288.57, "HSE06": 288.63, "PBEsol": 288.62}, {"member": "Si₀.₅Ge₀.₅(100), with OH on each dimer's Si and H on its Ge, on alternate sides of the row", "note": "1s of C in C2H4, bonded to 2 H and C, and to Si of the surface", "r²SCAN": 288.43, "HSE06": 288.47, "PBEsol": 288.49}, {"member": "Ge(100)-(2×1), with one OH and one H on each dimer, and every OH on the same side of the row", "note": "1s of C in C2H4, bonded to 2 H and C, and to Ge of the surface", "r²SCAN": 288.88, "HSE06": 288.94, "PBEsol": 288.91}], "agreement": {"margin": 0.1, "all methods": {"on_each_member's_sign": {"agree": 3, "disagree": 0}, "on_each_pair's_order": {"agree": 3, "disagree": 0}}, "HSE06 against r²SCAN": {"on_each_member's_sign": {"agree": 3, "disagree": 0}, "on_each_pair's_order": {"agree": 3, "disagree": 0}, "mean_difference": 0.0533, "mean_absolute_difference_as_percent_of_the_mean_size": 0.0, "mean_absolute_difference_in_changes_between_members_as_percent_of_their_mean_size": 4.4}, "PBEsol against r²SCAN": {"on_each_member's_sign": {"agree": 3, "disagree": 0}, "on_each_pair's_order": {"agree": 3, "disagree": 0}, "mean_difference": 0.0467, "mean_absolute_difference_as_percent_of_the_mean_size": 0.0, "mean_absolute_difference_in_changes_between_members_as_percent_of_their_mean_size": 6.7}}}, {"quantity": "shift from free C2H4's C bonded to 2 H and C, in eV", "methods_and_checks": ["Plane-wave PAW DFT in VASP 6.6.1, as the difference of total energies with and without a core hole, corrected on a surface for the hole's periodic images. Each functional takes the same structure, which r²SCAN+rVV10 in our DFT code relaxed, mostly from a learned potential's proposal. Each element's binding energies are tied to one measured line, so the functionals' agreement on their size shows little, and it's their changes between members that test them. The runs have a frozen core, and on our test molecules r²SCAN's 2p shifts of Al, Si, P and S were on average 6 to 7% larger than all-electron PySCF's, by up to 0.6 eV, and some metals' were off by as large a share or more. A small shift whose initial- and final-state parts nearly cancel can be off by a larger one. A member with unlike atoms of an element gives the sort that its note names. Unless the quantity names an element, that atom can be of another element from one member to the next, as the one that binds comes first. Outside metals each face has its own zero, its vacuum level, so a change of binding energy between faces includes that of their potentials, and spectra wouldn't show it as it stands. Members can differ in their site and coverage, and their own records have the known errors."], "members": [{"member": "Si(100)-(2×1), with one OH and one H on each dimer, and every OH on the same side of the row", "note": "1s of C in C2H4, bonded to 2 H and C, and to Si of the surface; counted from free C2H4's C bonded to 2 H and C", "r²SCAN": -2.26, "HSE06": -2.23, "PBEsol": -2.31}, {"member": "Si₀.₅Ge₀.₅(100), with OH on each dimer's Si and H on its Ge, on alternate sides of the row", "note": "1s of C in C2H4, bonded to 2 H and C, and to Si of the surface; counted from free C2H4's C bonded to 2 H and C", "r²SCAN": -2.4, "HSE06": -2.38, "PBEsol": -2.44}, {"member": "Ge(100)-(2×1), with one OH and one H on each dimer, and every OH on the same side of the row", "note": "1s of C in C2H4, bonded to 2 H and C, and to Ge of the surface; counted from free C2H4's C bonded to 2 H and C", "r²SCAN": -1.95, "HSE06": -1.91, "PBEsol": -2.02}], "agreement": {"margin": 0.1, "all methods": {"on_each_member's_sign": {"agree": 3, "disagree": 0}, "on_each_pair's_order": {"agree": 3, "disagree": 0}}, "HSE06 against r²SCAN": {"on_each_member's_sign": {"agree": 3, "disagree": 0}, "on_each_pair's_order": {"agree": 3, "disagree": 0}, "mean_difference": 0.03, "mean_absolute_difference_as_percent_of_the_mean_size": 1.4, "mean_absolute_difference_in_changes_between_members_as_percent_of_their_mean_size": 4.4}, "PBEsol against r²SCAN": {"on_each_member's_sign": {"agree": 3, "disagree": 0}, "on_each_pair's_order": {"agree": 3, "disagree": 0}, "mean_difference": -0.0533, "mean_absolute_difference_as_percent_of_the_mean_size": 2.4, "mean_absolute_difference_in_changes_between_members_as_percent_of_their_mean_size": 6.7}}}, {"quantity": "shift from the substrate's own line, of a surface atom that the species has changed, in eV", "methods_and_checks": ["Plane-wave PAW DFT in VASP 6.6.1, as the difference of total energies with and without a core hole, corrected on a surface for the hole's periodic images. Each functional takes the same structure, which r²SCAN+rVV10 in our DFT code relaxed, mostly from a learned potential's proposal. Each element's binding energies are tied to one measured line, so the functionals' agreement on their size shows little, and it's their changes between members that test them. The runs have a frozen core, and on our test molecules r²SCAN's 2p shifts of Al, Si, P and S were on average 6 to 7% larger than all-electron PySCF's, by up to 0.6 eV, and some metals' were off by as large a share or more. A small shift whose initial- and final-state parts nearly cancel can be off by a larger one. A member with unlike atoms of an element gives the sort that its note names. Unless the quantity names an element, that atom can be of another element from one member to the next, as the one that binds comes first. Outside metals each face has its own zero, its vacuum level, so a change of binding energy between faces includes that of their potentials, and spectra wouldn't show it as it stands. Members can differ in their site and coverage, and their own records have the known errors."], "members": [{"member": "Si(100)-(2×1), with one OH and one H on each dimer, and every OH on the same side of the row", "note": "2p3/2 of surface Si bonded to O and 2 Si, and to C of the species", "r²SCAN": 1.1, "HSE06": 1.07, "PBEsol": 0.97}, {"member": "Si₀.₅Ge₀.₅(100), with OH on each dimer's Si and H on its Ge, on alternate sides of the row", "note": "3d5/2 of surface Ge bonded to H and 2 Si, and to C of the species", "r²SCAN": 0.42, "HSE06": 0.4, "PBEsol": 0.39}, {"member": "Ge(100)-(2×1), with one OH and one H on each dimer, and every OH on the same side of the row", "note": "3d5/2 of surface Ge bonded to O and 2 Ge, and to C of the species", "r²SCAN": 0.65, "HSE06": 0.65, "PBEsol": 0.59}], "agreement": {"margin": 0.1, "all methods": {"on_each_member's_sign": {"agree": 3, "disagree": 0}, "on_each_pair's_order": {"agree": 3, "disagree": 0}}, "HSE06 against r²SCAN": {"on_each_member's_sign": {"agree": 3, "disagree": 0}, "on_each_pair's_order": {"agree": 3, "disagree": 0}, "mean_difference": -0.0167, "mean_absolute_difference_as_percent_of_the_mean_size": 2.3, "mean_absolute_difference_in_changes_between_members_as_percent_of_their_mean_size": 4.4}, "PBEsol against r²SCAN": {"on_each_member's_sign": {"agree": 3, "disagree": 0}, "on_each_pair's_order": {"agree": 3, "disagree": 0}, "mean_difference": -0.0733, "mean_absolute_difference_as_percent_of_the_mean_size": 10.1, "mean_absolute_difference_in_changes_between_members_as_percent_of_their_mean_size": 14.7}}}]}